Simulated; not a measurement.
{"material": "AgZn on α-Ga₂O₃(0001)", "family": "contacts to zinc oxide and gallium oxide", "design": {"semiconductor": "alpha-Ga2O3", "face": "(0001)", "contact": "AgZn"}, "name": "AgZn on α-Ga₂O₃(0001)", "semiconductor": "alpha-Ga2O3", "semiconductor_face": "(0001)", "contact": "AgZn", "contact_structure": "relaxed from COD 9008800", "contact_space_group": "Pm-3m", "spin": "none, so any magnetic order is left out", "terminating_element": null, "segregated_element": null, "method": "Periodic cells of alternating semiconductor and contact, each with two interfaces and its own orientation of the contact, which takes the strain. The learned potential PET-MAD chose each cell's endings and arrangement. Our DFT code then relaxed all but the semiconductor's middle in r²SCAN (PAW, 480 eV). A barrier joins r²SCAN's Fermi level to the bulk's HSE06 band edges through the electrostatic potential in that middle, with spin–orbit coupling in the valence edge. It and the interface energy are means of the cell's two interfaces. The interface energy is against the bulk semiconductor and the strained contact, whose strain energy is the learned potential's, at the chemical potentials given, which are in the middle of any range that is left free, and against the pure element for any added atoms. That with no reservoir has each cell at the potentials that favour it least, of those that the two crystals allow. A relaxation has settled once its forces are under 0.12 eV/Å and the next step promises under 0.03 eV, or once they are under 0.35 eV/Å and two steps have gained under 0.03 eV.", "check_against_measurements": {"summary": "This method failed its comparison with measurements on such contacts. Against published electron barriers of 28 contacts on ZnO and β-Ga₂O₃, it was 0.57 eV off (root mean square), and 0.28 eV too low on average. The difference between two contacts was 0.75 eV off, which is worse than the 0.25 eV of predicting none, as it makes barriers vary with the metal far more than measured ones do. Compounds and interface energies are unchecked. That comparison came before the search was made to favour stoichiometric faces, and a rerun of most of its cases was still worse than predicting none. The calculated gaps of ZnO and β-Ga₂O₃ are only 2.50 and 4.19 eV, against a measured 3.35 (as quoted in Allen's thesis, University of Canterbury, 2008) and 4.88 (as quoted by Mock et al., Physical Review B 96, 245205, 2017), so hole barriers are probably too low. So these values are this method's, and aren't known to be a real contact's.", "properties": {}}, "notes": ["with one cell, the barrier is that of the arrangement found, and another search could give a different one", "every interface is clean and at 0 K; the search lets the outer 3 to 4 Å of each crystal mix, which for a reactive metal can take up most or all of the contact, as that may be only 11 Å thick", "the search is short and can miss the lowest arrangement, and the barriers have no image lowering or band bending", "the k-mesh is shifted to leave out the zone's centre, so states at a band's very edge aren't sampled; a negative barrier means that the Fermi level lies in the band, and its size is rough", "VASP supplied the band edges' small steps from the k-mesh to the true extrema, and the spin–orbit shift", "in choosing the cells, any more or less O than a stoichiometric face has was priced at whichever end of the semiconductor's range of chemical potentials favours it least"], "electron_barrier_eV": 1.05, "hole_barrier_eV": 3.57, "hse06_band_gap_eV": 4.62, "interface_energy_J_per_m2": 1.11, "interface_energy_with_no_reservoir_J_per_m2": 1.13, "values_are": "means over the cells", "cells_without_a_result": 0, "barrier_standard_error_eV": 0.27, "barrier_standard_error_is": "from the 0.27 eV by which such a contact's cells usually scatter", "chemical_potentials_against_the_elements_eV": {"Ga": -2.59, "O": -1.72, "Ag": -0.03, "Zn": -0.03}, "cells": [{"contact_face": "(111)", "contact_strains_percent": [-2.8, -2.8], "area_angstrom2": 64.5, "formula": "Ag23Ga60O90Zn29", "electron_barrier_eV": 1.05, "hole_barrier_eV": 3.57, "interface_energy_J_per_m2": 1.11, "rough_electron_barriers_at_the_semiconductors_upper_and_lower_faces_from_the_field_in_its_middle_eV": [1.1, 1.0], "k_mesh": [4, 4, 1], "largest_force_eV_per_angstrom": 0.052, "relaxation_settled": true, "thickest_mixed_layer_angstrom": 0.0, "contact_atoms": 52, "contact_atoms_over_3.6_angstrom_from_the_semiconductors": 34, "structure_from_the_learned_potential": {"lattice_angstrom": [[0.0, 8.633, 0.0], [-7.476, -4.317, 0.0], [1.68, -1.414, 35.774]], "species": ["Ag", "Ag", "Ag", "Ag", "Zn", "Zn", "Zn", "Zn", "Zn", "Ag", "Ag", "Ag", "Zn", "Zn", "Ag", "Zn", "Zn", "Zn", "Ga", "Ga", "Ga", "O", "O", "O", "O", "O", "O", "O", "O", "O", "Ga", "Ga", "Ga", "Ga", "Ga", "Ga", "O", "O", "O", "O", "O", "O", "O", "O", "O", "Ga", "Ga", "Ga", "Ga", "Ga", "Ga", "O", "O", "O", "O", "O", "O", "O", "O", "O", "Ga", "Ga", "Ga", "Ga", "Ga", "Ga", "O", "O", "O", "O", "O", "O", "O", "O", "O", "Ga", "Ga", "Ga", "Ga", "Ga", "Ga", "O", "O", "O", "O", "O", "O", "O", "O", "O", "Ga", "Ga", "Ga", "Ga", "Ga", "Ga", "O", "O", "O", "O", "O", "O", "O", "O", "O", "Ga", "Ga", "Ga", "Ga", "Ga", "Ga", "O", "O", "O", "O", "O", "O", "O", "O", "O", "Ga", "Ga", "Ga", "Ga", "Ga", "Ga", "O", "O", "O", "O", "O", "O", "O", "O", "O", "Ga", "Ga", "Ga", "Ga", "Ga", "Ga", "O", "O", "O", "O", "O", "O", "O", "O", "O", "Ga", "Ga", "Ga", "Ga", "Ga", "Ga", "O", "O", "O", "O", "O", "O", "O", "O", "O", "Ga", "Ga", "Ga", "Zn", "Zn", "Zn", "Ag", "Ag", "Ag", "Zn", "Zn", "Zn", "Zn", "Ag", "Ag", "Ag", "Ag", "Zn", "Zn", "Zn", "Zn", "Ag", "Ag", "Ag", "Ag", "Zn", "Zn", "Zn", "Zn", "Ag", "Ag", "Ag", "Ag", "Zn", "Zn", "Zn", "Zn"], "cartesian_positions_angstrom": [[-6.542, 0.115, -17.093], [-6.771, 4.539, -16.941], [-2.385, 2.179, -16.657], [-2.385, 6.8, -16.464], [-1.293, 4.526, -15.594], [-5.004, -1.933, -15.628], [-4.834, 2.301, -15.376], [-7.491, -1.976, -15.263], [0.099, 6.667, -15.511], [-3.689, 0.091, -14.404], [-3.404, 5.141, -14.166], [-1.036, 0.115, -14.376], [-5.968, 4.503, -14.41], [-2.424, 2.612, -14.062], [-6.367, 0.235, -14.267], [-4.947, 2.859, -12.712], [-2.453, -1.447, -12.672], [0.008, 2.842, -12.65], [-2.515, 4.314, -11.883], [-4.987, -0.021, -11.96], [-7.452, 4.284, -11.958], [-1.671, 5.87, -11.276], [-4.178, 1.55, -11.297], [-4.03, -1.48, -11.265], [-6.506, 2.81, -11.306], [-1.716, -0.116, -11.216], [-1.533, 2.843, -11.256], [-6.679, -2.774, -11.29], [-4.248, 4.196, -11.185], [-6.716, -0.127, -11.198], [0.017, 5.749, -10.362], [-2.49, 1.421, -10.36], [-4.99, 5.757, -10.36], [-2.484, -1.443, -9.816], [-4.978, 2.878, -9.819], [-7.473, -1.437, -9.793], [-0.75, 7.061, -8.999], [-3.255, 0.118, -9.005], [-3.456, 5.757, -8.998], [-5.754, 4.435, -8.996], [-5.944, 1.439, -9.003], [-0.764, 4.441, -8.992], [-3.246, 2.741, -8.994], [-5.739, -1.574, -8.991], [-0.966, 1.438, -8.998], [-4.982, -0.001, -8.134], [-7.478, 4.313, -8.134], [-2.495, 4.314, -8.13], [-4.988, -2.88, -7.533], [-7.48, 1.44, -7.533], [-2.491, 1.439, -7.533], [-1.513, -0.006, -6.751], [-1.732, 3.007, -6.744], [-4.224, -1.312, -6.748], [-4.007, 4.31, -6.751], [-6.498, -0.005, -6.751], [-4.229, 1.312, -6.746], [-6.717, 3.007, -6.746], [-6.725, -3.006, -6.742], [-1.74, 5.629, -6.743], [0.0, 2.877, -5.896], [-2.492, -1.439, -5.897], [-4.985, 2.876, -5.897], [-4.983, -0.001, -5.298], [-7.477, -4.317, -5.295], [-2.492, 4.317, -5.294], [-3.245, -0.127, -4.501], [-0.761, 1.568, -4.499], [-3.47, 2.874, -4.502], [-5.738, 4.189, -4.5], [-3.253, 5.886, -4.501], [-5.961, -1.441, -4.502], [-0.753, 4.19, -4.5], [-5.743, 1.566, -4.501], [-0.978, 7.191, -4.5], [-2.492, 1.439, -3.657], [-4.984, -2.878, -3.657], [0.0, 5.755, -3.657], [0.0, 2.878, -3.064], [-2.492, -1.439, -3.064], [-4.984, 2.878, -3.064], [-6.72, 0.128, -2.24], [-1.736, 2.75, -2.24], [-6.498, -2.878, -2.24], [-1.736, 0.128, -2.24], [-4.228, -1.567, -2.24], [-1.513, 5.755, -2.24], [-4.228, 4.445, -2.24], [-6.72, 2.75, -2.24], [-4.005, 1.439, -2.24], [-4.984, 0.0, -1.417], [-7.476, -4.316, -1.417], [-2.492, 4.316, -1.417], [-2.492, 1.439, -0.823], [-4.984, 5.755, -0.823], [-7.476, 1.439, -0.823], [-0.757, 1.311, 0.0], [-5.741, -1.311, 0.0], [-0.979, 4.316, 0.0], [-3.249, 5.627, 0.0], [-0.757, 7.322, 0.0], [-3.471, 0.0, 0.0], [-5.741, 1.311, 0.0], [-3.249, 3.006, 0.0], [-5.963, 4.316, 0.0], [0.0, 2.878, 0.823], [-2.492, -1.439, 0.823], [-4.984, 2.878, 0.823], [-4.984, 0.0, 1.417], [-7.476, -4.316, 1.417], [-2.492, 4.316, 1.417], [-4.228, 1.567, 2.24], [-6.72, -0.128, 2.24], [-4.005, -1.439, 2.24], [-6.72, -2.75, 2.24], [-1.736, -0.128, 2.24], [-6.498, 2.878, 2.24], [-1.736, 5.884, 2.24], [-4.228, 4.188, 2.24], [-1.513, 2.878, 2.24], [-2.492, 1.439, 3.064], [-4.984, -2.878, 3.064], [0.0, 5.755, 3.064], [0.0, 2.878, 3.657], [-2.492, -1.439, 3.657], [-4.984, 2.878, 3.657], [-5.744, -1.569, 4.503], [-3.24, 0.128, 4.501], [-5.961, 1.44, 4.502], [-0.76, 7.062, 4.504], [-5.741, 4.443, 4.506], [-0.976, 1.44, 4.511], [-3.248, 2.751, 4.504], [-0.756, 4.443, 4.505], [-3.472, 5.761, 4.5], [-4.978, 0.0, 5.29], [-7.478, -4.322, 5.304], [-2.496, 4.322, 5.296], [-2.487, 1.448, 5.899], [-4.993, -2.881, 5.895], [0.006, 5.752, 5.896], [-1.517, 0.0, 6.761], [-6.723, 3.0, 6.754], [-4.217, 1.32, 6.744], [-4.233, -1.31, 6.737], [-1.724, 5.632, 6.752], [-4.009, 4.319, 6.743], [-6.716, -3.0, 6.775], [-6.512, -0.002, 6.762], [-1.722, 3.0, 6.78], [-2.5, 7.191, 7.55], [-4.984, 2.882, 7.584], [0.007, 2.877, 7.606], [-0.01, -0.011, 8.134], [-4.985, -0.002, 8.107], [-2.479, 4.333, 8.122], [-0.956, 7.202, 9.037], [-3.266, -0.118, 8.974], [-3.253, 5.879, 8.962], [-5.785, 4.174, 9.006], [-5.692, 1.539, 8.981], [-3.457, 2.946, 9.009], [-0.753, 1.524, 9.05], [-5.944, -1.401, 9.024], [-0.802, 4.21, 9.073], [-7.418, 1.44, 9.712], [-2.52, 1.466, 9.658], [-5.002, 5.742, 9.662], [-2.493, 7.224, 10.406], [-4.968, 2.88, 10.505], [-7.507, -1.454, 10.498], [-3.674, 0.77, 11.922], [-3.672, 5.3, 11.906], [-7.268, 2.877, 11.982], [-6.22, -3.11, 12.035], [-2.306, 2.985, 11.979], [-6.367, 0.377, 12.013], [-2.34, 7.347, 12.986], [-4.693, 3.072, 13.311], [-1.221, 4.953, 13.217], [-1.052, 1.007, 13.136], [-4.896, -1.218, 13.497], [-7.413, -1.28, 14.524], [-3.5, 0.833, 14.666], [-7.783, 3.073, 14.565], [-3.512, 5.326, 14.654], [-2.601, 7.403, 16.006], [-6.102, 5.09, 14.738], [-2.405, 3.056, 15.392], [-6.153, 1.044, 14.703], [-1.004, 0.925, 16.051], [-5.227, -1.238, 16.096], [-1.016, 5.214, 16.014], [-4.947, 3.033, 16.106], [-3.314, 4.996, 17.424], [-7.469, 3.037, 17.231], [-3.298, 1.117, 17.561], [-7.667, -1.22, 17.424], [-2.289, 7.359, 18.673], [-6.029, 5.25, 17.481], [-2.293, 3.07, 19.09], [-6.017, 0.881, 17.501]]}, "structure_relaxed_in_r2scan": {"lattice_angstrom": [[0.0, 8.633, 0.0], [-7.476, -4.317, 0.0], [1.608, -1.363, 35.793]], "species": ["Ag", "Ag", "Ag", "Ag", "Zn", "Zn", "Zn", "Zn", "Zn", "Ag", "Ag", "Ag", "Zn", "Zn", "Ag", "Zn", "Zn", "Zn", "Ga", "Ga", "Ga", "O", "O", "O", "O", "O", "O", "O", "O", "O", "Ga", "Ga", "Ga", "Ga", "Ga", "Ga", "O", "O", "O", "O", "O", "O", "O", "O", "O", "Ga", "Ga", "Ga", "Ga", "Ga", "Ga", "O", "O", "O", "O", "O", "O", "O", "O", "O", "Ga", "Ga", "Ga", "Ga", "Ga", "Ga", "O", "O", "O", "O", "O", "O", "O", "O", "O", "Ga", "Ga", "Ga", "Ga", "Ga", "Ga", "O", "O", "O", "O", "O", "O", "O", "O", "O", "Ga", "Ga", "Ga", "Ga", "Ga", "Ga", "O", "O", "O", "O", "O", "O", "O", "O", "O", "Ga", "Ga", "Ga", "Ga", "Ga", "Ga", "O", "O", "O", "O", "O", "O", "O", "O", "O", "Ga", "Ga", "Ga", "Ga", "Ga", "Ga", "O", "O", "O", "O", "O", "O", "O", "O", "O", "Ga", "Ga", "Ga", "Ga", "Ga", "Ga", "O", "O", "O", "O", "O", "O", "O", "O", "O", "Ga", "Ga", "Ga", "Ga", "Ga", "Ga", "O", "O", "O", "O", "O", "O", "O", "O", "O", "Ga", "Ga", "Ga", "Zn", "Zn", "Zn", "Ag", "Ag", "Ag", "Zn", "Zn", "Zn", "Zn", "Ag", "Ag", "Ag", "Ag", "Zn", "Zn", "Zn", "Zn", "Ag", "Ag", "Ag", "Ag", "Zn", "Zn", "Zn", "Zn", "Ag", "Ag", "Ag", "Ag", "Zn", "Zn", "Zn", "Zn"], "cartesian_positions_angstrom": [[-6.538, 0.032, -17.055], [-6.741, 4.516, -16.938], [-2.414, 2.165, -16.66], [-2.432, 6.751, -16.472], [-1.305, 4.515, -15.598], [-5.08, -1.994, -15.746], [-4.885, 2.254, -15.362], [-7.513, -1.986, -15.213], [0.084, 6.647, -15.583], [-3.746, -0.004, -14.409], [-3.438, 5.188, -14.167], [-1.089, 0.094, -14.415], [-6.007, 4.468, -14.394], [-2.467, 2.61, -14.093], [-6.412, 0.253, -14.262], [-4.953, 2.878, -12.725], [-2.448, -1.433, -12.648], [0.008, 2.824, -12.653], [-2.51, 4.309, -11.923], [-4.995, -0.007, -11.994], [-7.435, 4.297, -11.996], [-1.684, 5.868, -11.238], [-4.183, 1.562, -11.258], [-4.025, -1.454, -11.215], [-6.51, 2.828, -11.249], [-1.696, -0.11, -11.181], [-1.526, 2.852, -11.215], [-6.683, -2.767, -11.229], [-4.235, 4.209, -11.15], [-6.714, -0.118, -11.16], [0.015, 5.752, -10.352], [-2.488, 1.426, -10.359], [-4.982, 5.765, -10.348], [-2.482, -1.436, -9.82], [-4.977, 2.881, -9.836], [-7.468, -1.436, -9.808], [-0.754, 7.062, -8.964], [-3.247, 0.122, -8.972], [-3.454, 5.766, -8.963], [-5.744, 4.436, -8.96], [-5.945, 1.45, -8.967], [-0.759, 4.439, -8.958], [-3.248, 2.746, -8.967], [-5.741, -1.569, -8.955], [-0.965, 1.446, -8.962], [-4.98, 0.005, -8.139], [-7.474, 4.316, -8.139], [-2.494, 4.316, -8.136], [-4.986, -2.878, -7.536], [-7.478, 1.439, -7.537], [-2.489, 1.442, -7.542], [-1.513, 0.001, -6.725], [-1.736, 3.007, -6.718], [-4.227, -1.309, -6.721], [-4.005, 4.318, -6.722], [-6.496, 0.002, -6.723], [-4.224, 1.31, -6.72], [-6.72, 3.004, -6.718], [-6.719, -3.006, -6.716], [-1.735, 5.627, -6.716], [0.001, 2.879, -5.898], [-2.491, -1.438, -5.899], [-4.984, 2.877, -5.9], [-4.983, 0.0, -5.303], [-7.476, -4.316, -5.302], [-2.491, 4.317, -5.301], [-3.248, -0.128, -4.481], [-0.757, 1.567, -4.48], [-3.471, 2.877, -4.482], [-5.74, 4.188, -4.481], [-3.249, 5.884, -4.481], [-5.963, -1.439, -4.482], [-0.755, 4.189, -4.48], [-5.741, 1.567, -4.482], [-0.979, 7.194, -4.481], [-2.492, 1.439, -3.657], [-4.984, -2.878, -3.657], [0.0, 5.755, -3.657], [0.0, 2.878, -3.064], [-2.492, -1.439, -3.064], [-4.984, 2.878, -3.064], [-6.72, 0.128, -2.24], [-1.736, 2.75, -2.24], [-6.498, -2.878, -2.24], [-1.736, 0.128, -2.24], [-4.228, -1.567, -2.24], [-1.513, 5.755, -2.24], [-4.228, 4.445, -2.24], [-6.72, 2.75, -2.24], [-4.005, 1.439, -2.24], [-4.984, 0.0, -1.417], [-7.476, -4.316, -1.417], [-2.492, 4.316, -1.417], [-2.492, 1.439, -0.823], [-4.984, 5.755, -0.823], [-7.476, 1.439, -0.823], [-0.757, 1.311, 0.0], [-5.741, -1.311, 0.0], [-0.979, 4.316, 0.0], [-3.249, 5.627, 0.0], [-0.757, 7.322, 0.0], [-3.471, 0.0, 0.0], [-5.741, 1.311, 0.0], [-3.249, 3.006, 0.0], [-5.963, 4.316, 0.0], [0.0, 2.878, 0.823], [-2.492, -1.439, 0.823], [-4.984, 2.878, 0.823], [-4.984, 0.0, 1.417], [-7.476, -4.316, 1.417], [-2.492, 4.316, 1.417], [-4.228, 1.567, 2.24], [-6.72, -0.128, 2.24], [-4.005, -1.439, 2.24], [-6.72, -2.75, 2.24], [-1.736, -0.128, 2.24], [-6.498, 2.878, 2.24], [-1.736, 5.884, 2.24], [-4.228, 4.188, 2.24], [-1.513, 2.878, 2.24], [-2.492, 1.439, 3.064], [-4.984, -2.878, 3.064], [0.0, 5.755, 3.064], [0.0, 2.878, 3.657], [-2.492, -1.439, 3.657], [-4.984, 2.878, 3.657], [-5.741, -1.567, 4.478], [-3.242, 0.131, 4.476], [-5.961, 1.436, 4.479], [-0.755, 7.066, 4.48], [-5.743, 4.445, 4.479], [-0.976, 1.439, 4.488], [-3.243, 2.751, 4.479], [-0.756, 4.445, 4.481], [-3.469, 5.756, 4.476], [-4.976, 0.0, 5.292], [-7.474, -4.32, 5.306], [-2.494, 4.32, 5.299], [-2.484, 1.447, 5.9], [-4.987, -2.881, 5.896], [0.01, 5.754, 5.897], [-1.516, -0.007, 6.73], [-6.714, 3.0, 6.729], [-4.218, 1.323, 6.713], [-4.221, -1.308, 6.701], [-1.723, 5.638, 6.724], [-4.008, 4.315, 6.71], [-6.719, -3.003, 6.733], [-6.505, -0.007, 6.726], [-1.713, 3.009, 6.739], [-2.498, 7.192, 7.567], [-4.977, 2.883, 7.599], [0.013, 2.874, 7.596], [-0.009, -0.01, 8.126], [-4.98, -0.004, 8.096], [-2.466, 4.338, 8.114], [-0.955, 7.206, 9.02], [-3.263, -0.126, 8.944], [-3.253, 5.878, 8.923], [-5.782, 4.175, 8.971], [-5.682, 1.538, 8.955], [-3.447, 2.937, 8.951], [-0.767, 1.537, 8.984], [-5.931, -1.426, 8.962], [-0.77, 4.232, 9.022], [-7.392, 1.465, 9.743], [-2.525, 1.458, 9.681], [-4.998, 5.732, 9.699], [-2.518, 7.189, 10.423], [-4.922, 2.919, 10.548], [-7.508, -1.438, 10.452], [-3.652, 0.759, 11.956], [-3.756, 5.249, 11.965], [-7.255, 2.892, 12.056], [-6.32, -2.985, 12.06], [-2.299, 2.988, 11.937], [-6.364, 0.368, 12.018], [-2.368, 7.308, 12.984], [-4.684, 3.008, 13.398], [-1.236, 4.926, 13.281], [-1.144, 1.002, 13.348], [-4.908, -1.231, 13.558], [-7.412, -1.297, 14.628], [-3.56, 0.796, 14.723], [-7.816, 3.035, 14.635], [-3.541, 5.34, 14.672], [-2.617, 7.383, 16.038], [-6.13, 5.054, 14.717], [-2.44, 3.034, 15.379], [-6.213, 1.018, 14.712], [-1.032, 0.912, 16.156], [-5.217, -1.193, 16.158], [-1.047, 5.197, 16.08], [-5.005, 3.01, 16.138], [-3.372, 4.954, 17.395], [-7.532, 3.04, 17.316], [-3.378, 1.113, 17.592], [-7.706, -1.214, 17.484], [-2.374, 7.376, 18.709], [-6.074, 5.242, 17.49], [-2.371, 3.058, 19.124], [-6.079, 0.888, 17.529]]}}], "run_times": ["structure search with the learned potential PET-MAD (202 atoms): 1,306 s on 16 vCPUs (AMD EPYC).", "r²SCAN relaxation in our DFT code (202 atoms): 595 s on 16 vCPUs (Intel Xeon).", "r²SCAN single point in our DFT code (202 atoms): 1,959 s on 16 vCPUs (Intel Xeon)."]}